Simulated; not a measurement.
{"formula": "CaN", "space_group": "C2/m", "property": "refractive index and optical absorption", "method": {"name": "r²SCAN by independent particles, moved to HSE06's gap, without excitons, local fields, phonons or spin–orbit coupling", "program": "dft", "known_error": "We have no test on magnets, and in our tests on 54 other crystals with direct gaps over 1.2 eV, it missed the refractive index measured below the gap by 3% on average."}, "notes": ["In a magnet one shift for all transitions is crude, and those within an ion's own shell, which colour many such crystals, are missing. Local fields, which are strong in a molecule or a molecular ion, would lower the index most along its bonds, and can halve the birefringence.", "The onsets share the error of HSE06's gap. We have no test on such magnets, and in our tests on 44 magnetic insulators of 3d metals HSE06 missed the measured gap by 0.7 eV on average.", "The remaining notes are on the crystal's structure and ground state.", "r²SCAN can choose the wrong magnetic order, or give one to a crystal that really has none."], "caution": "The crystal's structure or ground state is in some doubt; see the notes after the results.", "structure": {"cell": {"a": 12.659, "b": 3.552, "c": 6.264, "beta": 94.73}, "sites": [["Ca", "4i", 0.1455, 0, 0.4135], ["Ca", "4i", 0.3414, 0, 0.1143], ["N", "4i", 0.2589, 0, 0.7522], ["N", "4i", 0.4761, 0, 0.4093]], "relaxed_in": "r²SCAN", "starting_structure": "a guess, made by putting other elements into another crystal's structure, and relaxing or resizing it with learned potentials"}, "values": {"refractive_index_at_long_wavelengths": 2.59, "electronic_permittivity": 6.7, "refractive_index_at_589_nm": 2.05, "refractive_index_at_589_nm_by_polarisation": {"along b": 2.08, "at 5° from c": 1.76, "nearly perpendicular to the bc plane": 2.51}, "birefringence_at_long_wavelengths": 0.303, "birefringence_at_589_nm": 0.749, "abbe_number": null, "onset_of_direct_absorption_at_1_per_μm_eV": 1.28, "onset_above_band_gap_eV": 0.01, "onset_of_direct_absorption_at_10_per_μm_eV": 1.49, "direct_absorption_at_589_nm_per_μm": 22, "efficiency_of_an_ideal_solar_cell_0.5_μm_thick_by_direct_absorption_percent": 32.6}, "ground_state": {"method": "r²SCAN", "program": "dft", "energy_above_hull_meV_per_atom": 0, "magnetic_order": "antiferromagnetic"}, "notes_on_the_results": {"notes": ["Every transition is moved up by 0.63 eV, which makes the least direct gap 1.28 eV, as in HSE06. That is also its band gap.", "The transition across r²SCAN's least direct gap is weak: its Kane energy 2|p|²/m is 0.36 eV, as a mean over polarisations. No transition at that point up to 3.0 eV higher has a mean Kane energy of 1 eV.", "Some polarisation reaches 1 per μm at 1.28 eV, and at 1.50 eV all of them do, a spread of 0.22 eV. The first polarisation lies at 44° from b and the last at 15° from a, 88° apart.", "Up to 8 eV, the mean ε₂, smoothed, has peaks of 7.4 at 1.7 eV, 5.2 at 3.1 eV and 4.3 at 5.6 eV.", "Light of 589 nm lies above the direct gap, so the index there is the real part of a complex one, which we haven't tested and which can change fast with the wavelength. The mean index doesn't rise from 656 nm to 486, where it is 2.31 and 2.15, so it has no Abbe number.", "Sunlight (AM1.5G) offers 36.5 mA/cm² above the band gap of 1.28 eV, of which a film 500 nm thick on a mirror, with no reflection at its front, absorbs 36.1. With only the radiative loss of a perfect absorber with that gap, a film's efficiency would be 32.6%.", "The remaining notes are on the crystal's structure and ground state.", "Where a spin is spread over several atoms, as here, the gap in r²SCAN was typically about half of HSE06's in our tests."]}, "run_times": {"this_property": ["HSE06 single point with band energies (16 atoms, 36 k-points, bands at 8 k-points, spin-polarised): 51 s on 16 vCPUs (AMD EPYC).", "r²SCAN single point with independent-particle optics, 2 runs (16 atoms, 144 k-points, spin-polarised): 30 s (1 k-point for the optics, 62 empty bands) and 9.4 min (97 empty bands) on 16 vCPUs (AMD EPYC).", "Together these used 2.9 vCPU-hours."]}}